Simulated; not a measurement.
{"title": "Diffusion of In through TiC, by C vacancies", "series": ["Guests in TiC, on the C site", "In in conducting carbides, on a non-metal's site"], "method": "Plane-wave PAW DFT in our DFT code, in a neutral periodic cell of the ideal crystal, of fixed size, at 0 K, with no zero-point energy or spin–orbit coupling. The learned potential PET-OMat-S 1.0 proposed starting structures, and gives none of the values. r²SCAN relaxed them with quicker settings: a 2×2×2 k-mesh, a smearing of 0.2 eV, coarser grids, larger cores for a host's late metals, and plane waves that fade out around 390 eV. r²SCAN's energies are single points at those structures, on a 6×6×6 mesh (interpolated from a coarser one) with that cutoff at 390 eV and a search for lower electronic and magnetic states, and are extrapolated from a smearing of 0.1 eV to none. PBEsol, RPBE and optB86b-vdW gave single points on the coarse mesh, with spin only where r²SCAN has moments and with those structures stretched to each one's own lattice, and take r²SCAN's correction for the mesh.", "search": "The potential found 8 forms and tried 78 paths between them. r²SCAN then made 8 relaxations, screened the saddles that could matter by single points, and made 2 climbing-image elastic bands, from bent starts. No saddle's vibrations were calculated. The search allows one vacancy, within 5.6 Å of the guest, and at most one host atom on a wrong site, so it leaves out clusters of vacancies. This is diffusion through the perfect lattice, while in a real film grain boundaries are often much faster.", "definitions": "The migration barrier is the highest saddle of the lowest path found on which the guest can travel without end, over the defect's lowest form. The pair has to travel as a whole, so the vacancy must also get round the guest, or leave it and come back. A binding energy is positive where the two attract. The activation energies are the highest saddle over the lone guest on its site, with and without the cost of making the vacancy, and hold at low temperature while few guests are paired. But where a vacancy costs less than the binding energy, most guests on these sites are paired in equilibrium, so the one with equilibrium vacancies counts from the pair, and equals the migration barrier. Clusters aren't allowed for. A guest that prefers another sort of site has to pay that difference too. A removed host atom goes to a reservoir at either of two limits. Each is where the host meets that pure element (hexagonal close-packed Ti; diamond) or, if that comes first, where the other element's vacancies cost nothing. Each method has its own limits, which are named as in r²SCAN. These are outer bounds, which ignore antisites, the host's other compounds and any that the guest would form. A relaxation volume is by how much the defect would swell a free crystal, and directions are on the conventional cell's three axes.", "known_errors": "Against measurements, the main method's activation energies with equilibrium vacancies, taken at a pure element's chemical potential or midway between the two and not at these records' narrower limits, were 51% off on average (2.25 eV, and at worst 101% too high, for Mo in MoSi₂) for 10 cases in TiC, ZrC, NbC, NiAl, MoSi₂, TiSi₂, CoSi₂ and TiN, and 9 were too high. That misses our mark for the values. The other functionals erred alike. The cell's size and the search's limits explain a part. The rest, which wasn't tested, is probably that real samples are off stoichiometry, and diffuse by clusters of defects or along boundaries. So diffusion in a real film may be many decades faster. The barrier wasn't checked apart from the other terms. In tests, a final mesh 1.6 times as dense moved 9 barriers by 0.01 eV on average (0.4% of their size, and 0.03 eV at most), and 21 vacancies' formation energies by 0.03 eV on average (1.4% of their size, and 0.13 eV at most). Cells of twice the size moved 14 barriers by 0.09 eV on average (3.0% of their size, and 0.39 eV at most), and 12 vacancies' formation energies by 0.07 eV on average (2.3% of their size, and 0.29 eV at most). VASP in our DFT code's place moved 7 barriers by 0.01 eV on average (0.3% of their size, and 0.02 eV at most), and 4 vacancies' formation energies by 0.01 eV on average (0.3% of their size, and 0.02 eV at most). The search can miss a lower path or form. Of 53 routes that a test searched again, twice as hard and with other potentials, 4 ended with a saddle or a resting form over 0.1 eV lower, and 2 with one that much higher, by up to 23% of the barrier. Binding energies are less sure in proportion. The denser mesh moved 7 of them by 0.03 eV on average (9% of their size, and 0.06 eV at most), and the larger cells moved 10 by 0.04 eV (10%, and 0.14 eV at most).", "host": {"name": "TiC", "structure": "rock salt", "space_group": "Fm-3m (225)", "r²SCAN lattice constants, Å": [4.328, 4.328, 4.328], "r²SCAN bulk modulus, GPa": 263, "supercell": "128 sites, at least 12.24 Å from their images", "formation energy, eV per atom": {"r²SCAN": -1.04, "PBEsol": -0.93, "RPBE": -0.88, "optB86b-vdW": -0.97}, "r²SCAN mean Bader charges, e": {"Ti": 1.79, "C": -1.79}, "r²SCAN chemical potentials, in eV from the pure elements'": {"Ti-rich (where C vacancies cost nothing)": {"Ti": -1.29, "C": -0.8}, "C-rich": {"Ti": -2.09, "C": 0.0}}}, "values": {"migration barrier, eV": {"r²SCAN": 3.12, "PBEsol": 3.06, "RPBE": 2.85, "optB86b-vdW": 3.1}, "vacancy's formation energy, eV": {"against pure C": {"r²SCAN": 0.8, "PBEsol": 0.67, "RPBE": 0.5, "optB86b-vdW": 0.86}, "Ti-rich (where C vacancies cost nothing)": {"r²SCAN": 0.0, "PBEsol": 0.0, "RPBE": 0.0, "optB86b-vdW": 0.0}, "C-rich": {"r²SCAN": 0.8, "PBEsol": 0.67, "RPBE": 0.5, "optB86b-vdW": 0.86}}, "activation energy with equilibrium vacancies, eV": {"Ti-rich (where C vacancies cost nothing)": {"r²SCAN": 3.12, "PBEsol": 3.06, "RPBE": 2.85, "optB86b-vdW": 3.1}, "C-rich": {"r²SCAN": 3.81, "PBEsol": 3.61, "RPBE": 3.23, "optB86b-vdW": 3.85}}, "binding energy of the lowest pair, eV": {"r²SCAN": 0.11, "PBEsol": 0.12, "RPBE": 0.12, "optB86b-vdW": 0.12}, "activation energy at a fixed concentration of vacancies, eV": {"r²SCAN": 3.01, "PBEsol": 2.95, "RPBE": 2.73, "optB86b-vdW": 2.98}, "r²SCAN binding energy of a pair 5.3 Å apart, eV": 0.11, "the path's highest hop that moves the guest": {"in which": "the guest moves 2.83 Å", "its top over the lowest pair, eV": {"r²SCAN": 1.73, "PBEsol": 1.86, "RPBE": 1.69, "optB86b-vdW": 1.86}}, "directions": "That barrier is for travel in all three dimensions.", "agreement": "r²SCAN, PBEsol, RPBE and optB86b-vdW put the migration barrier from 2.85 to 3.12 eV, a spread of 9% of r²SCAN's value."}, "rates": {"about": "Each is log₁₀ of a rate in s⁻¹, as ν exp(−E/kT) with that functional's energy. ν is 18 THz, the frequency in a sine-shaped well of the limiting hop's r²SCAN height, length and mass. That leaves out the entropy and the number of equivalent hops, which can add two or more decades, and an error of 0.1 eV is 0.75 decades at 400 °C.", "one pair's passages over the highest saddle": {"100 °C": {"r²SCAN": -28.9, "PBEsol": -28.1, "RPBE": -25.2, "optB86b-vdW": -28.6}, "400 °C": {"r²SCAN": -10.1, "PBEsol": -9.7, "RPBE": -8.1, "optB86b-vdW": -9.9}, "800 °C": {"r²SCAN": -1.4, "PBEsol": -1.1, "RPBE": -0.1, "optB86b-vdW": -1.3}}}, "the lowest form, in r²SCAN": {"form": "The guest is on a site of C, 0.03 Å from its centre. Empty site: C (5.3 Å from the guest).", "guest's nearest atoms' distances, Å": {"Ti": [2.46, 2.47, 2.47, 2.47, 2.47, 2.48], "C": [3.04, 3.04, 3.05, 3.05, 3.06, 3.06, 3.07, 3.07, 3.08, 3.08, 3.08, 3.08]}, "guest's moment, μB": 0.0, "relaxation volume, Å³": 18.4, "atoms around the guest (x y z from it, Å)": "Ti 0.01 0.01 2.46; Ti -2.47 0.00 -0.03; Ti 0.00 -2.47 -0.03; Ti -0.02 2.47 -0.05; Ti 2.47 -0.02 -0.05; Ti 0.00 0.00 -2.48; C -2.17 0.00 2.14; C 0.00 -2.17 2.14; C 0.01 2.16 2.15; C 2.17 0.01 2.15; C 2.16 2.16 -0.01; C -2.16 -2.16 -0.03; C -2.17 2.17 -0.03; C 2.17 -2.17 -0.03; C -2.16 0.00 -2.19; C 0.00 -2.17 -2.19; C 0.00 2.17 -2.19; C 2.17 -0.01 -2.19"}, "the highest saddle, in r²SCAN": {"on a hop in which": "an atom of C moves 1.87 Å", "that atom's nearest atoms' distances, Å": {"C": [1.93], "Ti": [2.0, 2.05, 2.14], "In": [2.25]}, "guest's nearest atoms' distances, Å": {"C": [2.25, 2.84], "Ti": [2.45, 2.46, 2.47, 2.47, 2.48, 2.48]}, "guest's Bader charge, e": 0.01, "guest's Bader volume, Å³": 16.2, "guest's moment, μB": 0.0, "relaxation volume, Å³": 23.0, "atoms around the guest (x y z from it, Å)": "C 0.63 -1.60 1.44; Ti -0.04 0.17 2.44; Ti -2.46 0.08 -0.06; Ti 2.46 0.10 -0.12; Ti -0.11 -2.46 -0.27; Ti 0.02 2.48 -0.05; Ti 0.00 0.07 -2.48; C 1.98 -2.03 0.13; C -2.11 0.05 2.12; C -2.17 -2.10 -0.05; C 0.03 2.23 2.14; C 2.19 0.07 -2.18; C -2.16 2.23 -0.05; C -2.17 0.07 -2.23; C -0.01 -2.12 -2.28; C 2.19 2.23 -0.03; C 0.01 2.24 -2.21"}, "path": {"about": "Energies here are r²SCAN's with the quicker settings, over form A, which is the lowest with the final ones. These hops can be repeated without end, and each round advances the guest by 1.53 Å along [1 0 -1] on average.", "forms": {"A": {"energy, eV": 0.0, "form": "The guest is on a site of C, 0.03 Å from its centre. Empty site: C (5.3 Å from the guest)."}, "B": {"energy, eV": 0.21, "form": "The guest is on a site of C, 0.11 Å from its centre. Empty site: C (2.9 Å from the guest)."}, "C": {"energy, eV": 2.53, "form": "The guest is on a site of C, 0.1 Å from its centre. Empty or shared sites: C (3.1 Å from the guest), C (3.1 Å from the guest). An atom of C (2.1 Å from the guest) lies off the sites, 1.47 Å from an atom of C."}}, "hops": [{"from": "B", "to": "C", "in which": "an atom of C moves 1.87 Å", "top, eV": 3.1}, {"from": "C", "to": "B", "in which": "an atom of C moves 1.87 Å", "top, eV": 3.1}, {"from": "B", "to": "B", "in which": "the guest moves 2.83 Å", "top, eV": 1.7}]}, "run_times": ["r²SCAN relaxation of the perfect supercell, in our DFT code (128 atoms): 61 s on 16 vCPUs (AMD EPYC).", "r²SCAN single points at the full cutoff, on the fine mesh with a search for lower electronic states, and on the coarse mesh, in our DFT code, 6 runs (127 to 128 atoms): 346 to 539 s each on 32 vCPUs (AMD EPYC, Intel Xeon).", "single points in PBEsol, RPBE, optB86b-vdW, in our DFT code, 4 runs (127 to 128 atoms): 92 to 912 s each on 8 vCPUs (AMD EPYC, Intel Xeon).", "relaxations of a reference crystal or molecule in each functional, in our DFT code, 8 runs (2 to 8 atoms): 4 to 25 s each on 8 vCPUs (AMD EPYC).", "a search for forms and paths with the learned potential PET-OMat-S 1.0, which only proposes structures (127 atoms): 1,239 s on 8 vCPUs (Intel Xeon).", "a stretch of the search for the lowest path, which is many r²SCAN relaxations and elastic bands, in our DFT code (127 atoms): 731 s on 16 vCPUs (AMD EPYC).", "a search for single sites' forms with the learned potential PET-OMat-S 1.0, which only proposes structures, 2 runs (127 to 128 atoms): 49 to 354 s each on 4 vCPUs (AMD EPYC, Intel Xeon).", "r²SCAN relaxations of one site, in our DFT code, 2 runs (127 to 128 atoms): 51 to 84 s each on 8 vCPUs (AMD EPYC)."]}